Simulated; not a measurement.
{"formula": "BaPt2", "space_group": "Fd-3m", "property": "Bader charges", "method": {"name": "r²SCAN, with Bader's analysis of the density", "program": "our DFT code", "known_error": "In our tests on over 100 crystals, our DFT code's and VASP's mean charges of an element differed by 0.01 e in the median, and by about 0.3 e at most, in perchlorates, where our DFT code's match a calculation with all the electrons."}, "notes": ["A Bader charge is not an oxidation state: in a salt it's usually smaller, and in an alloy it also counts how the atoms share the space.", "Our own script averages the atoms' charges, and gives any maximum of the density on a bond between two like atoms of a non-metal or metalloid to those atoms.", "Electrons between the atoms, as in an electride, count as an atom's unless the density has a maximum there.", "The values leave out spin–orbit coupling."], "structure": {"origin_choice": 2, "cell": {"a": 7.99}, "sites": [["Ba", "8a", 0.125, 0.125, 0.125], ["Pt", "16d", 0.5, 0.5, 0.5]], "relaxed_in": "r²SCAN", "starting_structure": "a calculated one from the Materials Project"}, "values": {"mean_charges_e": {"Ba": 1.25, "Pt": -0.62}, "mean_basin_volumes_Å3": {"Ba": 21.6, "Pt": 21.1}}, "ground_state": {"method": "r²SCAN", "program": "our DFT code", "energy_above_hull_meV_per_atom": 0, "magnetic_order": "none"}, "run_times": {"this_property": ["Our DFT code, r²SCAN single point with Bader charges (6 atoms, 9×9×9 k-mesh): 9 s on 4 vCPUs (Intel Xeon)."]}}